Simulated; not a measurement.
{"what": "The passage of one H atom through monolayer h-BN with a six-atom hole (one ring).", "series": ["Non-metal atoms through monolayer h-BN with a six-atom hole (one ring) (the atom changes)", "H atoms through openings in monolayer h-BN (the opening changes)", "H atoms through sheets with a six-atom hole (one ring) (the sheet changes)"], "method": "Plane-wave PAW DFT in VASP 6.6.1, with Gaussian smearing of 0.01 eV, and a correction of the energy for the cell's dipole. Structures, and every value that names no other method, are from r²SCAN+rVV10 on Γ alone, at its own lattice constant. Structures, paths and vibrations are on quicker settings (450 eV, coarser grids and softer datasets), and the values under energies are single points at 500 eV. At each minimum and top the next lower total moment was tried too. So was the next higher, if the free guest and the empty sheet have that much, if moments were opposed, or if the gap for turning a spin was under 1.2 eV. Where a low-lying state had two or more unpaired electrons on separate atoms, one start with those opposed was tried as well. The values of HSE06+D3(BJ), rev-vdW-DF2, RPBE+D3(0) are single points at those structures, from r²SCAN+rVV10's lowest spin state and any of another total within 0.4 eV, and not their own minima or saddles. D3 is added by the library dftd3, with no three-body term. The periodic cell is neutral, with one guest, and the sheet free-standing, with no substrate or field. Spin is collinear, with no spin–orbit coupling. Energies are static, with no zero-point or thermal terms, except where they say so.", "search": "The learned potential PET-MAD-S 1.6 proposed the structures: it dropped the atom on up to ten spots of each face (or of one, where they're alike) and put it at 16 random places in the sheet, all within 3.5 Å of the defect's middle. The minima and tops given here were then relaxed in r²SCAN+rVV10, with every atom free and the cell fixed, by our own optimiser. A hop's images were roughly relaxed across it, each with a spring to its proposed place, and its saddle was then converged with no spring. A saddle's order was tested only in the guest's own vibrations. The atom was also dropped into the widest channel in r²SCAN+rVV10 itself, and straight over the potential's best landing if that lay within the sheet and no other drop had reached it. The path is the lowest over all those hops, which may be joined through copies by symmetry. Hops that looked far lower than the highest weren't climbed. No path was tried on which the atom stays behind in place of one of the sheet's, or carries one away, so a lower route may exist.", "lab_check": "This kind missed its only measured barrier: r²SCAN+rVV10 gives 4.2 eV for H through flat graphene, four times the 1.0 eV that one lab infers for it (Sun et al., arXiv:1912.09220), perhaps of another process. H's binding to graphene is within 3% of a value inferred from its lifetime on graphite, and Si's bond in graphene's vacancy within 4% of its imaged length. Six of seven observed sites or moments are right. The exception is H on h-BN, which is seen on B in a thin film, and here rests unbonded. Nothing is checked for the chalcogenides, or for a barrier at a defect.", "known_errors": "The search can miss a lower path or minimum. Two random cases that were searched again, harder and from another seed, gave the same within 1 meV, which is too few to say how often. The cell's size is still untested for atoms. The other functionals are at the main one's lattice constant, so part of their spread is strain. In graphene and h-BN, RPBE gains about 0.8 eV for each Å by which the sheet's bonds lengthen in all, which can be most of a low barrier, and rev-vdW-DF2 a third of that. ", "definitions": "A minimum counts if the guest has pulled none of the sheet's atoms from its place and lies within 4.3 Å of the defect's axis, or else only where no other was found. A landing is the lowest such one that an atom dropped from that side relaxed into, which can lie within the sheet, or any lower one on the paths at over 0.5 Å from the middle on that side, if the way from there has the same top. A barrier is the path's top over that landing, so it leaves out the energy to get away again afterwards. The binding energy is the free atom's and the empty sheet's, less that of the deepest minimum that counts, which needn't lie on the path. A height is over the sheet's middle plane, as that lies about the atom. ", "empty_sheet": {"cell": "B33N33", "lattice_constant_A": 2.498, "faces_are_alike": true, "widest_straight_channel_radius_to_the_nuclei_A": 2.83, "buckling_A": 0.04, "cell_moment_muB": 0, "gap_between_the_cells_levels_at_Γ_eV": {"r²SCAN+rVV10": 3.07, "HSE06+D3(BJ)": 3.99}, "about": "It was relaxed from the lowest form that an earlier search, in our DFT code, had found from starts near the plain cut. One whose atoms have hopped to other sites could be lower.", "largest_move_as_the_opening_relaxed_A": 0.34}, "free_atom_moment_muB": {"r²SCAN+rVV10": 1.0, "HSE06+D3(BJ)": 1.0, "rev-vdW-DF2": 1.0, "RPBE+D3(0)": 1.0}, "outcome": "From above the atom relaxes as far as it does from below, so no barrier was found on the way in. What holds it back is the depth of its minimum. In r²SCAN+rVV10 the opening holds the atom 3.6 eV more tightly than the perfect sheet's face does, so getting away costs more than passing.", "energies": {"barrier_from_above_eV": {"r²SCAN+rVV10": 0.0}, "binding_energy_eV": {"r²SCAN+rVV10": 3.71, "HSE06+D3(BJ)": 3.7, "rev-vdW-DF2": 3.64, "RPBE+D3(0)": 3.49}, "deepest_minimum_over_half_a_molecule_of_H₂_eV": {"r²SCAN+rVV10": -1.39, "HSE06+D3(BJ)": -1.44, "rev-vdW-DF2": -1.22, "RPBE+D3(0)": -1.21}, "deepest_minimum_over_an_adatom_on_the_perfect_sheet_eV": {"r²SCAN+rVV10": -3.64, "HSE06+D3(BJ)": -3.67, "rev-vdW-DF2": -3.56, "RPBE+D3(0)": -3.44}}, "agreement": {"binding_energy": "The 4 functionals span 0.22 eV (6% of r²SCAN+rVV10's value), and agree on the sign."}, "landing_from_above": {"height_A": 0.0, "nearest_neighbours_A": {"N": [1.02]}, "moment_in_the_guest's_paw_sphere_muB": 0.0, "guest_bader_charge_e": 0.47, "largest_move_of_a_sheet_atom_A": 0.29, "cell_moment_muB": {"r²SCAN+rVV10": 1.0, "HSE06+D3(BJ)": 1.0, "rev-vdW-DF2": 1.0, "RPBE+D3(0)": 1.0}, "gap_between_the_cells_levels_at_Γ_eV": {"r²SCAN+rVV10": 1.19, "HSE06+D3(BJ)": 1.91}}, "held_in_the_widest_channel": {"about": "In r²SCAN+rVV10 on the quicker settings, with the atom held at the height at which that is narrowest, and all else roughly relaxed on a spring. It needn't be a minimum or a saddle.", "over_the_free_atom_eV": -0.2}, "structures": {"about": "Cartesian positions in Å, from r²SCAN+rVV10, of the guest and then of 24 of the sheet's atoms about its way.", "cell": [[14.99, 0.0, 0.0], [-7.495, 12.982, 0.0], [0.0, 0.0, 14.0]], "empty": ["B -1.15 3.59 0.01", "N 0.00 2.83 0.00", "B 2.53 -2.79 0.01", "N 2.45 -1.42 0.00", "B 2.79 1.61 -0.01", "N 3.76 0.70 -0.01", "B 1.15 3.59 -0.01", "N 2.48 2.91 -0.02", "B 3.68 -0.80 0.00", "B -5.00 -2.89 -0.01", "N -3.75 -3.60 -0.01", "N -5.00 -1.45 -0.01", "B -5.03 1.44 0.01", "N -3.76 0.70 0.01", "B -1.27 -5.08 0.00", "B -2.53 -2.79 -0.01", "N -1.28 -3.61 0.00", "B -3.68 -0.80 0.00", "N -2.45 -1.42 0.00", "B -2.79 1.61 0.01", "N -2.48 2.91 0.02", "B 1.27 -5.08 0.01", "B 0.00 -3.22 0.00", "N 1.28 -3.61 0.01"], "landing_from_above": ["H -1.60 -1.03 0.00", "B -1.15 3.60 0.00", "N -0.01 2.83 0.01", "B 2.49 -2.80 -0.02", "N 2.47 -1.41 -0.03", "B 2.79 1.59 -0.01", "N 3.78 0.69 -0.02", "B 1.15 3.57 0.01", "N 2.48 2.89 0.00", "B 3.69 -0.81 -0.03", "B -4.99 -2.91 0.02", "N -3.75 -3.63 0.02", "N -4.99 -1.45 0.01", "B -5.03 1.45 -0.01", "N -3.74 0.69 0.00", "B -1.25 -5.07 0.01", "B -2.49 -2.91 0.02", "N -1.25 -3.63 0.01", "B -3.73 -0.78 0.01", "N -2.52 -1.48 0.01", "B -2.80 1.65 0.00", "N -2.49 2.93 0.00", "B 1.25 -5.04 -0.01", "B 0.01 -2.93 0.00", "N 1.24 -3.60 -0.01"]}, "run_times": ["r²SCAN+rVV10 relaxations of the perfect sheet's unit in VASP, at eight lattice constants (2 atoms): 412 s on 8 vCPUs (AMD EPYC).", "r²SCAN+rVV10 relaxation in VASP, with any trials of other spin states, 8 runs (66 to 67 atoms): 265 to 11,473 s each on 16 vCPUs (AMD EPYC, Intel Xeon).", "a search for resting places and paths, by the learned potential PET-MAD-S 1.6 (67 atoms): 158 s on 8 vCPUs (AMD EPYC).", "r²SCAN+rVV10 relaxation of one image across its path, in VASP (67 atoms): 566 s on 16 vCPUs (AMD EPYC).", "single points in VASP, with any trials of other spin states, by r²SCAN+rVV10, rev-vdW-DF2, RPBE+D3(0), 2 runs (66 to 67 atoms): 318 to 950 s each on 16 vCPUs (AMD EPYC, Intel Xeon).", "single points in VASP, with any trials of other spin states, by r²SCAN+rVV10, HSE06+D3(BJ), 2 runs (66 to 67 atoms): 287 to 668 s each on 32 vCPUs (Intel Xeon).", "single points in VASP, with any trials of other spin states, by r²SCAN+rVV10, rev-vdW-DF2, RPBE+D3(0), 2 runs (1 to 2 atoms): 171 to 366 s each on 8 vCPUs (AMD EPYC).", "single points in VASP, with any trials of other spin states, by r²SCAN+rVV10, HSE06+D3(BJ), 2 runs (1 to 2 atoms): 130 to 234 s each on 8 vCPUs (AMD EPYC).", "single points in VASP, with any trials of other spin states, by r²SCAN+rVV10 (1 atoms): 94 s on 8 vCPUs (AMD EPYC).", "r²SCAN+rVV10 relaxation in VASP, with any trials of other spin states (2 atoms): 126 s on 8 vCPUs (AMD EPYC)."]}